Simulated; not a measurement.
{"formula": "AsPO4", "space_group": "Pnma", "property": "point defect", "of": {"defect": "As vacancy"}, "method": {"name": "r²SCAN+rVV10 supercell at one k-point, searched from several starting structures in PBEsol, corrected for its size, and set against HSE06's band edges", "program": "VASP 6.6.1, with our DFT code for the band edges and the permittivity, and pydefect 0.10.1 for the correction"}, "notes": ["Charges from +3 to −3 were calculated, in a supercell of 96 atoms whose images lie 10.9 Å apart. There, at one mean-value k-point, away from Γ, VASP relaxed 35 defect structures with PBEsol, and then, with r²SCAN+rVV10, the best at each charge that the defect held. A relaxation stops, often at its first step in the second functional, once it is predicted to gain under 4 meV more in the first or 8 meV in the second, and that gain is counted. One that runs out of steps may have up to 50 meV left. The size correction (after Kumagai and Oba) uses a static permittivity of 5.5 to 12.2 by axis.", "Only the nearest neighbours are listed, so longer bonds may be left out.", "The remaining notes are on the crystal's structure and ground state.", "The gap in r²SCAN+rVV10 is typically 20 to 30% too narrow, by our tests."], "caution": "Some of these results are doubtful; see the notes after them.", "structure": {"cell": {"a": 8.301, "b": 5.04, "c": 7.108}, "sites": [["As", "4c", 0.2494, 0.25, 0.1998], ["P", "4c", 0.0782, 0.25, 0.819], ["O", "4c", 0.2333, 0.25, 0.9457], ["O", "4c", 0.4208, 0.25, 0.5827], ["O", "8d", 0.0971, 0.0043, 0.6863]], "relaxed_in": "r²SCAN+rVV10", "starting_structure": "a measured one from the Crystallography Open Database"}, "values": {"stable_charges": null, "transition_levels": null, "formation_energy_with_fermi_level_at_valence_band_top_eV": null, "formation_energy_with_fermi_level_in_mid_gap_eV": null}, "ground_state": {"method": "r²SCAN+rVV10", "program": "our DFT code", "energy_above_hull_meV_per_atom": 0, "magnetic_order": "none"}, "notes_on_the_results": {"notes": ["The band edges are HSE06's, by our DFT code, 6.5 eV apart. Aligned by the mean electrostatic potential, HSE06's valence-band top lies 0.65 eV below r²SCAN+rVV10's, and its conduction-band bottom 0.43 eV above r²SCAN+rVV10's, whose gap is 5.42 eV with the supercell's settings. Unless it is said below, a deep level stays put while those edges move, so its depth changes by that edge's shift.", "The defect's levels aren't settled, since at a charge of +2 a run didn't finish or didn't settle.", "The study goes on without counting those runs of the defect, so none of the numbers below is settled. That leaves no calculated state at a charge of +2, though one there may be stable. It may lie far lower, so any formation energy below may be far too high, and any charge beyond those that were calculated is a guess. As the Fermi level rises through the gap, the defect's charge goes from +1 to −1, then −2, then −3. (+1/−1) lies 1.64 eV above the valence-band top and 4.85 eV below the conduction-band bottom. It takes more than one electron at once, but there the charge 0 lies 0.08 eV higher, so near that a negative U isn't shown. (−1/−2) lies 2.62 eV above the valence-band top and 3.88 eV below the conduction-band bottom. (−2/−3) lies 2.76 eV above the valence-band top and 3.74 eV below the conduction-band bottom.", "At a charge of −3, its 3 nearest O (at first 1.81 Å away) move by up to 0.5 Å outwards. At a charge of −2, with one unpaired electron and 88% of the atoms' spin on one As and four O, its 3 nearest O (at first 1.81 Å away) move by up to 0.6 Å outwards. At a charge of −1, one O atom nearby moves 1.0 Å away from the site, and then has 1 P at 1.59 Å and 1 As at 1.83 Å, while 5 other O atoms move 0.5 to 0.9 Å. At a charge of +1, one O atom nearby moves 2.1 Å, into the empty site, and then has 2 O at 1.46 Å.", "Formation energy, not settled: 2.09 eV with the Fermi level in mid-gap (3.17 eV at the valence-band top and −7.66 eV at the conduction-band bottom), under the conditions of growth that favour the defect most, with a chemical potential, counted from the element at 0 K, of −2.28 eV for As, in equilibrium with O₂ gas at 1000 K and 1 bar and solid P₂O₅ from the Materials Project. Under the conditions that favour it least, it costs 2.28 eV more. Where the energy is below zero, the defect would form until it had moved the Fermi level.", "At a charge of −2 the defect can capture an electron from the conduction-band bottom, which frees 3.74 eV. Its luminescence isn't settled, since its levels aren't, so these numbers are only for information. The atoms then move, by 3.2 amu^½ Å in mass-weighted distance, and give 1.32 eV to phonons, so the emission peaks at 2.42 eV. Of that relaxation, 0.24 eV is the correction for the cell's size, mostly for the ions' polarisation beyond it. The motion and its forces are only those within the cell. By the forces that set off that motion, the phonons' mean energy is 90 meV, and so the Huang–Rhys factor is 15. That makes the band 0.81 eV wide at half its height in the cold, and 0.84 eV at 300 K. The two states' parabolas cross 1.1 eV up, which is the classical barrier to capture without light. Any error in HSE06's gap passes into these energies.", "At a charge of +3, +2, +1 and −1 at least one starting structure didn't settle, or rearranged the whole cell, and is left out. At a charge of −1 or above, the vacancy's holes can bond the anions around it in many ways. So further starting structures brought those anions together, or moved one towards the empty site. The most promising new structures, if any, were also relaxed in r²SCAN+rVV10, and count where it finds them clearly lower. A still lower one isn't ruled out. Not every starting structure settled in the search for a distortion that traps a hole at a charge of −3, so a lower state at a charge of −2 may have been missed.", "These further numbers aren't settled. At a charge of −2 the search for a trapped hole found one that is bound by 3.28 eV, but without the hole that structure relaxes in PBEsol to 0.14 eV below the counted one at −3. The distortion that traps the hole costs 1.65 eV, so that its light would peak at 1.57 eV.", "The remaining notes are on the crystal's structure and ground state.", "An estimate puts this formula's other structure higher. It rests on a stored DFT result in VASP's r²SCAN+D4, shifted by a fit to the scale of our DFT code's r²SCAN+rVV10. Only the shift depends on a structure that a learned potential relaxed."], "on_the_method": {"known_error": "This sort of defect wasn't checked systematically, but donors' levels deeper than 0.1 eV were 0.4 eV from measured ones on average, and anion vacancies' 0.6 eV; formation energies were 0.5 eV off for Schottky and Frenkel pairs, nearly all in halides, and a like calculation of neutral oxygen vacancies was 0.8 eV off."}}, "run_times": {"this_property": ["Our DFT code, r²SCAN single point (24 atoms, 36 k-points): 13 s on 4 vCPUs (AMD EPYC).", "Our DFT code, r²SCAN single point (24 atoms, 144 k-points): 14 s on 16 vCPUs (AMD EPYC).", "Our DFT code, r²SCAN single point with band energies, 2 runs (24 atoms, 36 k-points): 8 s (bands at 47 k-points) and 19 s (bands at 81 k-points) on 16 vCPUs (AMD EPYC).", "Our DFT code, r²SCAN single point with band energies (24 atoms, 36 k-points, bands at 14 k-points): 14 s on 4 vCPUs (AMD EPYC).", "Our DFT code, HSE06 single point with band energies (24 atoms, 24 k-points, bands at 5 k-points): 84 s on 16 vCPUs (AMD EPYC).", "Our DFT code, r²SCAN single point with band energies (24 atoms, 64 k-points, bands at 4 k-points): 15 s on 4 vCPUs (AMD EPYC).", "Our DFT code, r²SCAN DFPT Γ-point phonons, permittivity and Born charges with their ground state (24 atoms, 36 k-points, further k-points of its own for the field's response): 37 s on 16 vCPUs (AMD EPYC).", "pydefect, finite-size charge corrections, 46 runs: 2 to 8 s each on 4 vCPUs, summing to 2.3 min.", "Its runs, timed or not, include those on the perfect crystal, and any on an element, but not those behind its hull of competing phases."]}}